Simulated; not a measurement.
{"formula": "Li3AlN2", "space_group": "Ia-3", "property": "point defect", "of": {"defect": "Tm on Li's site"}, "method": {"name": "HSE06 supercell at one k-point, with the atoms held where r²SCAN left them after a search in PBEsol, and corrected for its size, with the 4f electrons of Tm held in the core, as many as Tm³⁺ has", "program": "VASP 6.6.1, with our DFT code for the band gap and the permittivities, and pydefect 0.10.1 for the correction", "known_error": "This sort of defect wasn't checked systematically, but donors' levels deeper than 0.1 eV were 0.3 eV from measured ones on average, and anion vacancies' 0.5 eV; any level at which the 4f shell of Tm gains or loses an electron is missing, and so is any charge that needs one."}, "notes": ["The 4f electrons of Tm are held in the core, so any band edge, level or trapping that they would bring is left out.", "Only the nearest neighbours are listed, so longer bonds may be left out.", "The remaining notes are on the crystal's structure and ground state.", "The gap in r²SCAN is typically 20 to 30% too narrow, by our tests."], "caution": "Some of these results are doubtful; see the notes after them.", "structure": {"cell": {"a": 9.425}, "sites": [["Li", "48e", 0.1112, 0.1515, 0.3757], ["Al", "16c", 0.1154, 0.1154, 0.1154], ["N", "8a", 0, 0, 0], ["N", "24d", 0.217, 0, 0.25]], "relaxed_in": "r²SCAN", "starting_structure": "a measured one from the Crystallography Open Database"}, "values": {"host_band_gap_eV": 4.15, "stable_charges": null, "transition_levels": [{"charges": "+2/+1", "above_valence_band_eV": null, "below_conduction_band_eV": null}, {"charges": "+1/0", "above_valence_band_eV": null, "below_conduction_band_eV": null}]}, "ground_state": {"method": "r²SCAN", "program": "our DFT code", "energy_above_hull_meV_per_atom": 0, "magnetic_order": "none"}, "notes_on_the_results": {"notes": ["Charges from +2 to −4 were calculated, in a supercell of 96 atoms whose images lie 9.4 Å apart. There, at one mean-value k-point, away from Γ, VASP relaxed 28 defect structures with PBEsol, and then, with r²SCAN, the best at each charge that the defect held. A relaxation stops, often at its first step in the second functional, once it is predicted to gain under 4 meV more in the first or 8 meV in the second, and that gain is counted. One that runs out of steps may have up to 50 meV left. The size correction (after Kumagai and Oba) uses a static permittivity of 9.0.", "VASP then ran HSE06 on three of the defect's structures and on the perfect cell, with the atoms held. Those are the states that were stable in r²SCAN or might become so, and the hybrid hasn't tested any other charge. The valence-band top is the perfect cell's highest level, moved by r²SCAN's step from its k-point to the true top, and the gap of 4.1 eV is HSE06's by our DFT code.", "As the Fermi level rises through the gap, the defect's charge seems to go from +2 to +1, then 0. (+2/+1) isn't settled: at a charge of +1, the study in r²SCAN, with self-interaction taken out, traps its electron, and the hybrid binds it less than that study does, and by under 0.6 eV if at all, on a structure from that study. (+1/0) isn't settled: at a charge of +1, the study in r²SCAN, with self-interaction taken out, traps its electron, and the hybrid binds it less than that study does, and by under 0.6 eV if at all, on a structure from that study. It isn't known whether the defect can turn negative.", "Counting from the valence-band top, the study from r²SCAN's energies, in the same gap, has (+2/+1) at 3.23 eV; (+1/0) not settled. That study's energy at a charge of +1 isn't plain r²SCAN's, whose self-interaction tends to spread a carrier. The trapped electron's energy is taken from its orbital, as calculated in the same structure without that carrier. Not all of that study's levels are settled.", "At a charge of +2, it has 4 N at 2.15 to 2.24 Å and 4 Li at 2.45 to 2.55 Å, where Li had 4 N at 2.05 to 2.15 Å, 4 Li at 2.26 Å and 1 Al at 2.48 Å (of which 1 Al is now 2.78 Å away), and lies 0.3 Å off the site.", "With self-interaction taken out, the study in r²SCAN traps an electron 0.92 eV from the conduction-band bottom, at a charge of +1. Methods can differ by half an eV or more on such a carrier, even on one structure.", "These further numbers aren't settled. A state at a charge of +1 isn't counted, since a carrier is bound less than in r²SCAN with its self-interaction taken out. If it is counted, then by HSE06's own states, at +2 and +1, (+2/+1) lies 0.55 eV below the conduction-band bottom.", "HSE06 often makes so wide a gap too narrow, by a few tenths of an eV or, in the widest, by over 2 eV, so levels may lie further from one edge or both than is given, and one just inside the true gap may be missed."]}, "run_times": {"this_property": ["Our DFT code, r²SCAN single point (48 atoms, 3×3×3 k-mesh): 11 s on 4 vCPUs (Intel Xeon Platinum 8488C).", "Our DFT code, HSE06 single point with band energies (48 atoms, 3×3×3 k-mesh, bands at 2 k-points): 88 s on 16 vCPUs (Intel Xeon).", "Our DFT code, r²SCAN single point with band energies (48 atoms, 4×4×4 k-mesh, bands at 4 k-points): 7 s on 16 vCPUs (Intel Xeon).", "Our DFT code, r²SCAN DFPT Γ-point phonons, permittivity and Born charges with their ground state (48 atoms, 3×3×3 k-mesh, further k-points of its own for the field's response): 2.5 min on 4 vCPUs (Intel Xeon 6975P-C).", "pydefect, finite-size charge corrections, 41 runs: 1 to 7 s each on 4 vCPUs, summing to 1.7 min.", "Its runs, timed or not, include those on the perfect crystal, and the semilocal search for the defect's structures."]}}